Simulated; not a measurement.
{"formula": "Ba2InGaO5", "space_group": "Imma", "property": "spontaneous polarisation and its reversal", "method": {"name": "the symmetry of the structure as r²SCAN relaxed it, within 0.03 Å", "program": "dft", "known_error": "A shallow polar well can be lost in this method, as that of SbSI, a real ferroelectric, was in our tests."}, "notes": ["The remaining notes are on the crystal's structure and ground state.", "The gap of an oxide of Zn, Cd, In or tetravalent Sn in r²SCAN is often half the real one."], "structure": {"cell": {"a": 5.939, "b": 15.535, "c": 6.136}, "sites": [["Ba", "8h", 0, 0.1191, 0.5057], ["In", "4a", 0, 0, 0], ["Ga", "4e", 0, 0.25, 0.0651], ["O", "4c", 0.25, 0.25, 0.25], ["O", "8g", 0.25, 0.0113, 0.25], ["O", "8h", 0, 0.1459, 0.9296]], "relaxed_in": "r²SCAN", "starting_structure": "a calculated one from the Materials Project"}, "values": {"spontaneous_polarisation_μC_per_cm2": 0}, "ground_state": {"method": "r²SCAN", "program": "dft", "energy_above_hull_meV_per_atom": 0, "magnetic_order": "none"}, "notes_on_the_results": {"notes": ["The polar starting structure relaxes into one that isn't polar, and so has nothing to reverse.", "The remaining notes are on the crystal's structure and ground state.", "The crystal's relaxation began in space group Ima2 with 18 atoms in the primitive cell, and ended within 0.03 Å of the higher symmetry of space group Imma."]}}